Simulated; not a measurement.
{"formula": "Zn2TeS", "space_group": "Cm", "property": "electric field gradients and quadrupole couplings", "method": {"name": "r²SCAN", "program": "dft", "known_error": "In our tests on 74 crystals, 83 quadrupole couplings of various elements lay typically 10% from the measured ones, and within 25% four times in five, though small ones can be far off."}, "notes": ["The gradients are for atoms at rest. Vzz is the tensor's principal value of largest size. A coupling is the size of eQVzz/h, for the isotope's tabulated quadrupole moment Q (Stone, IAEA, INDC(NDS)-0833, 2021). A site's number counts its element's sites in the structure's order.", "Spin–orbit coupling is left out, which can move the gradients at and beside Te. In our tests it moved some heavy elements' by next to nothing, and Bi's in Bi₂Se₃ by over half.", "The remaining notes are on the crystal's structure and ground state.", "The gap in r²SCAN is typically 20 to 30% too narrow, by our tests."], "caution": "Some of these results are doubtful; see the notes after them.", "values": {"sites": {"Zn1": {"Vzz_1e21_V_per_m2": -0.97, "asymmetry": 0.04, "Vzz_axis": "at 15° to its shortest bond (to S)", "isotope": "67Zn", "quadrupole_coupling_size_MHz": 2.87, "highest_NQR_line_MHz": 0.859}, "Zn2": {"Vzz_1e21_V_per_m2": -1.86, "asymmetry": 0.16, "Vzz_axis": "along c", "isotope": "67Zn", "quadrupole_coupling_size_MHz": 5.49, "highest_NQR_line_MHz": 1.64}, "Zn3": {"Vzz_1e21_V_per_m2": -0.79, "asymmetry": 0.15, "Vzz_axis": "along b", "isotope": "67Zn", "quadrupole_coupling_size_MHz": 2.32, "highest_NQR_line_MHz": 0.694}, "Zn4": {"Vzz_1e21_V_per_m2": 1.81, "asymmetry": 0.59, "Vzz_axis": "at 79° to its shortest bond (to S)", "isotope": "67Zn", "quadrupole_coupling_size_MHz": 5.34, "highest_NQR_line_MHz": 1.51}, "Te1": {"Vzz_1e21_V_per_m2": -7.05, "asymmetry": 0.99}, "Te2": {"Vzz_1e21_V_per_m2": -6.0, "asymmetry": 0.94}, "S1": {"Vzz_1e21_V_per_m2": -1.63, "asymmetry": 0.75, "isotope": "33S", "quadrupole_coupling_size_MHz": 2.73, "highest_NQR_line_MHz": 1.49}, "S2": {"Vzz_1e21_V_per_m2": -2.46, "asymmetry": 0.47, "isotope": "33S", "quadrupole_coupling_size_MHz": 4.13, "highest_NQR_line_MHz": 2.14}}}, "structure": {"cell": {"a": 13.464, "b": 4.078, "c": 7.037, "beta": 100.39}, "sites": [["Zn", "2a", 0, 0, 0], ["Zn", "2a", 0.2278, 0, 0.748], ["Zn", "2a", 0.4718, 0, 0.4433], ["Zn", "2a", 0.7437, 0, 0.2031], ["Te", "2a", 0.4256, 0, 0.7915], ["Te", "2a", 0.6692, 0, 0.5256], ["S", "2a", 0.1784, 0, 0.0482], ["S", "2a", 0.921, 0, 0.275]], "relaxed_in": "r²SCAN", "starting_structure": "a calculated one from the Alexandria database"}, "ground_state": {"method": "r²SCAN", "program": "dft", "energy_above_hull_meV_per_atom": 50, "magnetic_order": "none"}, "notes_on_the_results": {"notes": ["Where the asymmetry is near 1, Vzz's sign and axis say little."]}, "run_times": {"this_property": ["r²SCAN single point with electric field gradients (8 atoms, 225 k-points): 20 s on 4 vCPUs (AMD EPYC)."]}}